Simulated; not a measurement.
{"formula": "Rb2MgSe2", "space_group": "Ibam", "property": "electric field gradients and quadrupole couplings", "method": {"name": "r²SCAN+rVV10", "program": "dft", "known_error": "In our tests on 74 crystals, 83 quadrupole couplings of various elements lay typically 10% from the measured ones, and within 25% four times in five, though small ones can be far off."}, "notes": ["The gradients are for atoms at rest. Vzz is the tensor's principal value of largest size. A coupling is the size of eQVzz/h, for the isotope's tabulated quadrupole moment Q (Stone, IAEA, INDC(NDS)-0833, 2021).", "The remaining notes are on the crystal's structure and ground state.", "The gap in r²SCAN+rVV10 is typically 20 to 30% too narrow, by our tests."], "structure": {"cell": {"a": 7.317, "b": 13.668, "c": 6.628}, "sites": [["Rb", "8j", 0.1586, 0.3523, 0], ["Mg", "4a", 0, 0, 0.25], ["Se", "8j", 0.1913, 0.1027, 0]], "relaxed_in": "r²SCAN+rVV10", "starting_structure": "a calculated one, made by putting other elements into a structure from the Materials Project or the Crystallography Open Database and relaxing it with the learned potential PET-OMat"}, "values": {"sites": {"Rb": {"Vzz_1e21_V_per_m2": -2.89, "asymmetry": 0.34, "isotope": "87Rb", "quadrupole_coupling_size_MHz": 9.33, "highest_NQR_line_MHz": 4.75}, "Mg": {"Vzz_1e21_V_per_m2": -0.6, "asymmetry": 0.05, "Vzz_axis": "along c", "isotope": "25Mg", "quadrupole_coupling_size_MHz": 2.88, "highest_NQR_line_MHz": 0.864}, "Se": {"Vzz_1e21_V_per_m2": -4.74, "asymmetry": 0.17}}}, "ground_state": {"method": "r²SCAN+rVV10", "program": "dft", "energy_above_hull_meV_per_atom": 0, "magnetic_order": "none"}, "run_times": {"this_property": ["r²SCAN+rVV10 single point with electric field gradients (10 atoms, 135 k-points): 35 s on 4 vCPUs (Intel Xeon)."]}}